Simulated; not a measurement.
{"formula": "BaIn2Se2S2", "space_group": "Cccm", "property": "Seebeck coefficient against doping and temperature", "of": {"carriers": "holes"}, "method": {"name": "Boltzmann equation at a constant relaxation time, on r²SCAN's bands with spin–orbit coupling and without rVV10", "program": "The DFT code and BoltzTraP2 26.3.1", "known_error": "In our only tests with gaps over 1 eV in r²SCAN, on three oxides and TiCoSb, whose gaps reach 2.2 eV, it fell short of all 14 measured coefficients, typically by a third. Our checks add no k-points between the lines that a note describes, so a value can occasionally be off by several times what they show, above all where many bands cross near an edge, as in a supercell."}, "notes": ["Each mass is that of one parabolic band with as many holes and the same conductivity or Seebeck coefficient.", "The values without an axis are for grains of all orientations side by side.", "While one sign of carrier conducts, the coefficient depends on how the relaxation time changes with energy, and not on its length. The second set of values has scattering in proportion to the density of states, which in doped crystals missed measurements by more, nearly always falling short, and sometimes had the wrong sign.", "Doping only moves the Fermi level in the static crystal's bands, which is crude at 10²¹ per cm³. Phonon drag and polarons are left out, and whether the crystal can be so doped or so heated isn't calculated.", "The remaining notes are on the crystal's structure and ground state.", "The gap in r²SCAN+rVV10 is typically 20 to 30% too narrow, by our tests."], "values": {"net_doping_per_cm3": [1e+18, 1e+19, 1e+20, 1e+21], "seebeck_coefficient_microvolt_per_K": {"300 K": [509, 315, 146, 60], "600 K": [630, 433, 246, 104], "900 K": [698, 500, 306, 136]}, "seebeck_coefficient_with_scattering_by_density_of_states_microvolt_per_K": {"300 K": [435, 242, 82, 22], "600 K": [543, 346, 161, 43], "900 K": [610, 412, 221, 67]}, "seebeck_coefficient_by_axis_microvolt_per_K": {"a": {"300 K": [530, 335, 165, 67], "600 K": [655, 457, 268, 114], "900 K": [719, 521, 326, 148]}, "b": {"300 K": [505, 313, 161, 88], "600 K": [672, 475, 292, 139], "900 K": [745, 547, 352, 169]}, "c": {"300 K": [503, 308, 136, 44], "600 K": [609, 412, 224, 79], "900 K": [670, 472, 279, 108]}}, "conductivity_over_relaxation_time_1e18_per_ohm_m_s": {"300 K": [0.028, 0.27, 2.4, 18], "600 K": [0.022, 0.22, 2.1, 16], "900 K": [0.018, 0.18, 1.7, 14]}, "conductivity_over_relaxation_time_by_axis_1e18_per_ohm_m_s": {"a": {"300 K": [0.018, 0.18, 1.7, 17], "600 K": [0.017, 0.17, 1.7, 16], "900 K": [0.016, 0.16, 1.5, 14]}, "b": {"300 K": [0.011, 0.1, 0.89, 11], "600 K": [0.0097, 0.097, 0.96, 11], "900 K": [0.0099, 0.099, 1.0, 10]}, "c": {"300 K": [0.055, 0.54, 4.6, 25], "600 K": [0.039, 0.39, 3.6, 23], "900 K": [0.029, 0.28, 2.7, 19]}}, "fermi_level_below_the_valence_band_top_eV": {"300 K": [-0.09, -0.02, 0.05, 0.21], "600 K": [-0.24, -0.12, 0.01, 0.2], "900 K": [-0.43, -0.25, -0.06, 0.16]}, "conductivity_mass_in_electron_masses": {"300 K": [1.0, 1.0, 1.2, 1.6], "600 K": [1.3, 1.3, 1.4, 1.7], "900 K": [1.6, 1.6, 1.6, 1.9]}, "seebeck_mass_in_electron_masses": {"300 K": [1.1, 1.1, 1.3, 2.0], "600 K": [1.4, 1.5, 1.5, 1.9], "900 K": [1.6, 1.6, 1.7, 1.8]}, "highest_power_factor_over_relaxation_time_1e10_W_per_m_K2_s": {"300 K": 6.6, "600 K": 18, "900 K": 27}, "doping_at_that_power_factor_per_cm3": {"300 K": 8e+20, "600 K": 7e+20, "900 K": 7e+20}, "seebeck_coefficient_at_that_power_factor_microvolt_per_K": {"300 K": 66, "600 K": 124, "900 K": 159}, "with_a_coefficient_of_at_least_100_microvolt_per_K": {"highest_power_factor_over_relaxation_time_1e10_W_per_m_K2_s": {"300 K": 5.5}, "doping_at_that_power_factor_per_cm3": {"300 K": 3e+20}, "seebeck_coefficient_at_that_power_factor_microvolt_per_K": {"300 K": 101}}, "gap_of_these_bands_eV": 2.49}, "structure": {"cell": {"a": 6.68, "b": 11.146, "c": 11.118}, "sites": [["Ba", "4a", 0, 0, 0.25], ["In", "8l", 0.0035, 0.2711, 0], ["Se", "8k", 0.25, 0.25, 0.3236], ["S", "8l", 0.2212, 0.0834, 0]], "relaxed_in": "r²SCAN+rVV10", "starting_structure": "a calculated one, made by putting other elements into a structure from the Materials Project or the Crystallography Open Database and relaxing it with the learned potential PET-OMat"}, "ground_state": {"method": "r²SCAN+rVV10", "program": "dft", "energy_above_hull_meV_per_atom": 13, "magnetic_order": "none"}, "notes_on_the_results": {"notes": ["The bands have a gap of 2.49 eV, against a gap of 2.55 eV without spin–orbit coupling.", "Within 0.3 eV of their top, the valence bands have maxima at Γ (one valley), at Γ (one valley, 0.17 eV lower) and at Γ (one valley, 0.28 eV lower).", "The sums count the calculated bands' states within 1.2 eV of the band edges, with BoltzTraP2's limit on the Fermi function's argument (fd._FD_XMAX) set to 60. For the second set, our script finds the mean squared velocity at each energy in bins of 0.005 meV, on up to eight randomly shifted k-meshes.", "BoltzTraP2 interpolated the bands from 365 k-points that symmetry leaves distinct, and misses further points near the edges by about 1 meV. The crystal's lattice planes lie up to 11.1 Å apart, so each k-point near a band edge was put on a line of 12 across the zone, at right angles to those planes. As a check, the sums were repeated with lines of half as many, and with a Fourier series that is smoother from one line to the next, each time with other random shifts. That changes the given tables of Seebeck coefficients and conductivities by 1% or less, with a coefficient's size taken as at least 86 μV/K and at most 500.", "The highest power factor is sought among the dopings of 10¹⁷ to 10²¹ per cm³ that give the coefficient the carriers' own sign, and leave the Fermi level within 0.5 eV of the gap. At 300 K its coefficient is under 100 μV/K in size, so the carriers' own conduction of heat would leave a poor thermoelectric."]}, "run_times": {"this_property": ["r²SCAN single point, 2 runs (14 atoms): 12 s (24 k-points) and 22 s (108 k-points) on 4 vCPUs (AMD EPYC).", "r²SCAN single point with band energies (14 atoms, 24 k-points, bands at 44 k-points): 10 s on 16 vCPUs (AMD EPYC).", "r²SCAN single point with band energies (14 atoms, 24 k-points, bands at 9 k-points): 21 s on 4 vCPUs (AMD EPYC).", "r²SCAN+SOC single point with band energies, 3 runs (14 atoms, 24 k-points): from 12 s (bands at 26 k-points) to 58 s (bands at 90 k-points) on 16 vCPUs, summing to 92 s.", "r²SCAN+SOC single point with band energies (14 atoms, 24 k-points, bands at 215 k-points): 97 s on 16 vCPUs (Intel Xeon).", "BoltzTraP2, band interpolation and Boltzmann transport, 3 runs (14 atoms, 15 bands): from 22 s (365 irreducible k-points) to 30 s (268 irreducible k-points) on 4 vCPUs (AMD EPYC), summing to 80 s.", "BoltzTraP2, band interpolation and search for valleys (14 atoms, 15 bands, 156 irreducible k-points): 2 s on 4 vCPUs (Intel Xeon).", "Together these used 62 vCPU-minutes."]}}